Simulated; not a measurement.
{"formula": "BaAs2O6", "space_group": "C2/c", "property": "spin–orbit splittings at the band edges", "method": {"name": "r²SCAN with spin–orbit coupling", "program": "dft", "known_error": "In our tests on 11 semiconductors with no atom heavier than tellurium, r²SCAN's split-off energies were typically 5% under the measured ones (in Carrier and Wei, arXiv:cond-mat/0403409), while its gaps are usually too narrow, and its spin splittings have had only one test against measurement (Sakano et al., arXiv:1205.3005)."}, "notes": ["The bands, and so the gap, were made self-consistent with spin–orbit coupling, with no atom moved.", "The crystal has an inversion, which with time reversal keeps every level twofold, so no band's spins are split.", "The remaining notes are on the crystal's structure and ground state.", "A real form can lie above another if it is made at high pressure or temperature. DFT can also misrank two forms, as r²SCAN puts rutile above anatase, and hcp Co above bcc.", "The gap in r²SCAN is typically 20 to 30% too narrow, by our tests."], "structure": {"cell": {"a": 7.357, "b": 17.849, "c": 4.991, "beta": 128.47}, "sites": [["Ba", "4e", 0, 0.1442, 0.25], ["As", "4e", 0, 0.5344, 0.25], ["As", "4e", 0, 0.6878, 0.25], ["O", "8f", 0.1444, 0.2678, 0.6461], ["O", "8f", 0.1776, 0.4695, 0.606], ["O", "8f", 0.1834, 0.3844, 0.0375]], "relaxed_in": "r²SCAN", "starting_structure": "a calculated one from the Materials Project"}, "values": {"r²SCAN_gap_without_the_coupling_eV": 3.85, "r²SCAN_gap_with_the_coupling_eV": 3.85, "valence_top_at": "Γ", "conduction_bottom_at": "Γ", "valence_spin_splitting_meV": 0, "valence_spin_splitting_coefficient_α_eV_Å": 0, "conduction_spin_splitting_meV": 0, "conduction_spin_splitting_coefficient_α_eV_Å": 0}, "ground_state": {"method": "r²SCAN", "program": "dft", "energy_above_hull_meV_per_atom": 10, "magnetic_order": "none"}, "notes_on_the_results": {"notes": ["Without the coupling, neither edge is a threefold level that lies clear of the other bands, so no split-off energy is given.", "The remaining notes are on the crystal's structure and ground state.", "The crystal lies 10 meV per atom above another structure of this formula, one built by analogy with a form of SrAs₂O₆, in space group P6_3/mcm."]}, "run_times": {"this_property": ["r²SCAN+SOC single point with band energies (18 atoms, 36 k-points, with a search for the band edges): 7.9 min on 16 vCPUs (Intel Xeon)."]}}